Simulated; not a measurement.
{"material": "amorphous Sr₀.₇Hf₀.₃O₁.₃ on GaN", "family": "amorphous insulators on GaN and silicon carbide", "design": {"channel": "GaN", "host": "Sr", "guest": "Hf", "share": 0.3, "nitrogen": 0}, "what": "one periodic stack of amorphous Sr₀.₇Hf₀.₃O₁.₃ and GaN(0001), with two interfaces", "formula": "Ga120Hf14Sr32H18N120O69", "method": "Quenched from the melt with the learned potential PET-MAD, and partly relaxed in r²SCAN with the channel's inner planes held. The barriers use this stack's line-up, HSE06 edges for the channel, and dielectric-dependent PBE0 edges for the vibrating glass. The channel is two mirrored halves, whose backs are capped with hydrogen and face each other across a gap.", "check_against_measurements": {"summary": "Barriers for holes were compared with 18 photoemission values from three groups, mostly of simple oxides on GaN. A change of insulator within one group's values was 0.63 eV off, against 1.03 eV for predicting no change, but among the metal oxides alone it was hardly better than predicting no change. Barriers for electrons failed the same check (1.6 eV off, no better than no change), and oxynitrides, the interface's own dipole and the other properties are unchecked.", "properties": {"barrier for holes": {"bar": "missed, with an error in a change of 0.63 eV, where 0.5 was allowed and predicting no change gives 1.03", "least_change_taken_as_resolved": "0.65 eV"}}, "failed": {"barrier for electrons": "an error in a change of 1.63 eV, against a bar of 0.50 and 1.60 for predicting no change"}}, "known_limit": "Against 12 measured cases on GaN and SiC, ten of this method's conduction edges were within about 0.8 eV, as often high as low. MgO's was about 3 eV too low, and that of an oxide of Al and Ti 1.5 eV too high. So a change in the barrier for electrons between insulators was no better than predicting none.", "caveats": ["By our own rule, a cell is partly crystallised if its cations' strongest Bragg peak is over half a perfect crystal's. Glassy ones have 0.15 to 0.4 of it, and some lie between.", "The hybrid's gaps of these glasses can miss those of real films by about 2 eV either way. Silica's is 9.9 eV against a measured 8.9 (Afanas'ev and Stesmans, 2000), and MgO's barriers on GaN are 2.3 eV for holes and 0.1 for electrons, against a measured 1.2 and 2.8 (Supardan and colleagues, 2019)."], "quench_ps": 13.8, "partly_crystallised": false, "strongest_bragg_peak_of_the_cations": 0.257, "barriers_ev": {"electrons": 1.658, "holes": 0.511}, "r2scan_gap_at_one_k_point_ev": 1.784, "largest_force_left_ev_angstrom": 0.093, "structure_from_learned_potential": {"lattice_angstrom": [[9.567, 5.524, 0.0], [-9.567, 5.524, 0.0], [0.0, 0.0, 49.661]], "sites_fractional": [["Ga", 0.9969, 0.4904, 0.5651], ["Ga", 0.1649, 0.8276, 0.5674], ["Ga", 0.0193, 0.0049, 0.5653], ["Ga", 0.1704, 0.3367, 0.5669], ["Ga", 0.3358, 0.6707, 0.5571], ["Ga", 0.3039, 0.1482, 0.5669], ["Ga", 0.4999, 0.4921, 0.558], ["Ga", 0.6734, 0.8275, 0.5657], ["Ga", 0.5063, 0.0053, 0.5676], ["Ga", 0.6626, 0.3387, 0.5664], ["Ga", 0.8419, 0.6666, 0.5662], ["Ga", 0.8352, 0.1605, 0.5683], ["N", 0.1644, 0.6604, 0.5513], ["N", 0.3342, 0.9963, 0.5544], ["N", 0.1657, 0.1772, 0.5493], ["N", 0.3377, 0.5037, 0.5514], ["N", 0.5072, 0.8371, 0.5528], ["N", 0.4845, 0.3178, 0.5524], ["N", 0.6697, 0.6599, 0.5524], ["N", 0.84, 0.9952, 0.5537], ["N", 0.6711, 0.1709, 0.554], ["N", 0.8344, 0.4988, 0.552], ["N", 0.0042, 0.8323, 0.5519], ["N", 0.9994, 0.3266, 0.553], ["Ga", 0.1635, 0.666, 0.5119], ["Ga", 0.3334, 0.9995, 0.514], ["Ga", 0.1668, 0.168, 0.5117], ["Ga", 0.3316, 0.4979, 0.5112], ["Ga", 0.5034, 0.8367, 0.5123], ["Ga", 0.4978, 0.3283, 0.5124], ["Ga", 0.6694, 0.6677, 0.5122], ["Ga", 0.8361, 0.0011, 0.5138], ["Ga", 0.6684, 0.1679, 0.514], ["Ga", 0.8334, 0.4999, 0.513], ["Ga", 0.0007, 0.8336, 0.513], ["Ga", 0.9996, 0.3315, 0.5136], ["N", 0.0, 0.5, 0.4998], ["N", 0.1667, 0.8333, 0.4998], ["N", 0.0, 0.0, 0.4998], ["N", 0.1667, 0.3333, 0.4998], ["N", 0.3333, 0.6667, 0.4998], ["N", 0.3333, 0.1667, 0.4998], ["N", 0.5, 0.5, 0.4998], ["N", 0.6667, 0.8333, 0.4998], ["N", 0.5, 0.0, 0.4998], ["N", 0.6667, 0.3333, 0.4998], ["N", 0.8333, 0.6667, 0.4998], ["N", 0.8333, 0.1667, 0.4998], ["Ga", 0.0, 0.5, 0.4604], ["Ga", 0.1667, 0.8333, 0.4604], ["Ga", 0.0, 0.0, 0.4604], ["Ga", 0.1667, 0.3333, 0.4604], ["Ga", 0.3333, 0.6667, 0.4604], ["Ga", 0.3333, 0.1667, 0.4604], ["Ga", 0.5, 0.5, 0.4604], ["Ga", 0.6667, 0.8333, 0.4604], ["Ga", 0.5, 0.0, 0.4604], ["Ga", 0.6667, 0.3333, 0.4604], ["Ga", 0.8333, 0.6667, 0.4604], ["Ga", 0.8333, 0.1667, 0.4604], ["N", 0.1667, 0.6667, 0.4475], ["N", 0.3333, 1.0, 0.4475], ["N", 0.1667, 0.1667, 0.4475], ["N", 0.3333, 0.5, 0.4475], ["N", 0.5, 0.8333, 0.4475], ["N", 0.5, 0.3333, 0.4475], ["N", 0.6667, 0.6667, 0.4475], ["N", 0.8333, 1.0, 0.4475], ["N", 0.6667, 0.1667, 0.4475], ["N", 0.8333, 0.5, 0.4475], ["N", 0.0, 0.8333, 0.4475], ["N", 1.0, 0.3333, 0.4475], ["Ga", 0.1667, 0.6667, 0.4081], ["Ga", 0.3333, 1.0, 0.4081], ["Ga", 0.1667, 0.1667, 0.4081], ["Ga", 0.3333, 0.5, 0.4081], ["Ga", 0.5, 0.8333, 0.4081], ["Ga", 0.5, 0.3333, 0.4081], ["Ga", 0.6667, 0.6667, 0.4081], ["Ga", 0.8333, 1.0, 0.4081], ["Ga", 0.6667, 0.1667, 0.4081], ["Ga", 0.8333, 0.5, 0.4081], ["Ga", 0.0, 0.8333, 0.4081], ["Ga", 1.0, 0.3333, 0.4081], ["N", 0.0, 0.5, 0.3952], ["N", 0.1667, 0.8333, 0.3952], ["N", 0.0, 0.0, 0.3952], ["N", 0.1667, 0.3333, 0.3952], ["N", 0.3333, 0.6667, 0.3952], ["N", 0.3333, 0.1667, 0.3952], ["N", 0.5, 0.5, 0.3952], ["N", 0.6667, 0.8333, 0.3952], ["N", 0.5, 0.0, 0.3952], ["N", 0.6667, 0.3333, 0.3952], ["N", 0.8333, 0.6667, 0.3952], ["N", 0.8333, 0.1667, 0.3952], ["Ga", 0.0, 0.5, 0.3558], ["Ga", 0.1667, 0.8333, 0.3558], ["Ga", 0.0, 0.0, 0.3558], ["Ga", 0.1667, 0.3333, 0.3558], ["Ga", 0.3333, 0.6667, 0.3558], ["Ga", 0.3333, 0.1667, 0.3558], ["Ga", 0.5, 0.5, 0.3558], ["Ga", 0.6667, 0.8333, 0.3558], ["Ga", 0.5, 0.0, 0.3558], ["Ga", 0.6667, 0.3333, 0.3558], ["Ga", 0.8333, 0.6667, 0.3558], ["Ga", 0.8333, 0.1667, 0.3558], ["N", 0.1667, 0.6667, 0.3429], ["N", 0.3333, 1.0, 0.3429], ["N", 0.1667, 0.1667, 0.3429], ["N", 0.3333, 0.5, 0.3429], ["N", 0.5, 0.8333, 0.3429], ["N", 0.5, 0.3333, 0.3429], ["N", 0.6667, 0.6667, 0.3429], ["N", 0.8333, 1.0, 0.3429], ["N", 0.6667, 0.1667, 0.3429], ["N", 0.8333, 0.5, 0.3429], ["N", 0.0, 0.8333, 0.3429], ["N", 1.0, 0.3333, 0.3429], ["H", 0.3333, 1.0, 0.3224], ["H", 0.1667, 0.1667, 0.3224], ["H", 0.3333, 0.5, 0.3224], ["H", 0.5, 0.8333, 0.3224], ["H", 0.6667, 0.6667, 0.3224], ["H", 0.6667, 0.1667, 0.3224], ["H", 0.8333, 0.5, 0.3224], ["H", 0.0, 0.8333, 0.3224], ["H", 1.0, 0.3333, 0.3224], ["Ga", 0.0038, 0.4986, 0.9952], ["Ga", 0.165, 0.8397, 0.9954], ["Ga", 0.9958, 0.0123, 0.9969], ["Ga", 0.175, 0.34, 0.0005], ["Ga", 0.3349, 0.6679, 0.0095], ["Ga", 0.3324, 0.1707, 0.9962], ["Ga", 0.5051, 0.5036, 0.0026], ["Ga", 0.6665, 0.833, 0.9999], ["Ga", 0.4921, 0.9944, 0.9967], ["Ga", 0.6633, 0.3304, 0.0076], ["Ga", 0.83, 0.668, 0.9964], ["Ga", 0.8261, 0.1716, 0.9985], ["N", 0.1653, 0.6693, 0.0112], ["N", 0.3305, 0.0029, 0.0108], ["N", 0.1688, 0.1697, 0.0121], ["N", 0.3388, 0.5033, 0.0155], ["N", 0.5013, 0.8365, 0.0137], ["N", 0.4962, 0.3305, 0.014], ["N", 0.6718, 0.6703, 0.0139], ["N", 0.8281, 0.0052, 0.0123], ["N", 0.6562, 0.1599, 0.0137], ["N", 0.8353, 0.5005, 0.0105], ["N", 0.9968, 0.8373, 0.0098], ["N", 0.0019, 0.3352, 0.0116], ["Ga", 0.1631, 0.6675, 0.0521], ["Ga", 0.3329, 0.0007, 0.0505], ["Ga", 0.1669, 0.1659, 0.0514], ["Ga", 0.3335, 0.4981, 0.0543], ["Ga", 0.5034, 0.8368, 0.0531], ["Ga", 0.4969, 0.3315, 0.0532], ["Ga", 0.6687, 0.668, 0.0524], ["Ga", 0.8338, 0.0011, 0.0515], ["Ga", 0.6655, 0.1633, 0.0529], ["Ga", 0.836, 0.5029, 0.0518], ["Ga", 0.9997, 0.8348, 0.0502], ["Ga", 0.0, 0.3335, 0.0512], ["N", 0.0, 0.5, 0.0652], ["N", 0.1667, 0.8333, 0.0652], ["N", 0.0, 0.0, 0.0652], ["N", 0.1667, 0.3333, 0.0652], ["N", 0.3333, 0.6667, 0.0652], ["N", 0.3333, 0.1667, 0.0652], ["N", 0.5, 0.5, 0.0652], ["N", 0.6667, 0.8333, 0.0652], ["N", 0.5, 0.0, 0.0652], ["N", 0.6667, 0.3333, 0.0652], ["N", 0.8333, 0.6667, 0.0652], ["N", 0.8333, 0.1667, 0.0652], ["Ga", 0.0, 0.5, 0.1046], ["Ga", 0.1667, 0.8333, 0.1046], ["Ga", 0.0, 0.0, 0.1046], ["Ga", 0.1667, 0.3333, 0.1046], ["Ga", 0.3333, 0.6667, 0.1046], ["Ga", 0.3333, 0.1667, 0.1046], ["Ga", 0.5, 0.5, 0.1046], ["Ga", 0.6667, 0.8333, 0.1046], ["Ga", 0.5, 0.0, 0.1046], ["Ga", 0.6667, 0.3333, 0.1046], ["Ga", 0.8333, 0.6667, 0.1046], ["Ga", 0.8333, 0.1667, 0.1046], ["N", 0.1667, 0.6667, 0.1175], ["N", 0.3333, 1.0, 0.1175], ["N", 0.1667, 0.1667, 0.1175], ["N", 0.3333, 0.5, 0.1175], ["N", 0.5, 0.8333, 0.1175], ["N", 0.5, 0.3333, 0.1175], ["N", 0.6667, 0.6667, 0.1175], ["N", 0.8333, 1.0, 0.1175], ["N", 0.6667, 0.1667, 0.1175], ["N", 0.8333, 0.5, 0.1175], ["N", 0.0, 0.8333, 0.1175], ["N", 1.0, 0.3333, 0.1175], ["Ga", 0.1667, 0.6667, 0.1569], ["Ga", 0.3333, 1.0, 0.1569], ["Ga", 0.1667, 0.1667, 0.1569], ["Ga", 0.3333, 0.5, 0.1569], ["Ga", 0.5, 0.8333, 0.1569], ["Ga", 0.5, 0.3333, 0.1569], ["Ga", 0.6667, 0.6667, 0.1569], ["Ga", 0.8333, 1.0, 0.1569], ["Ga", 0.6667, 0.1667, 0.1569], ["Ga", 0.8333, 0.5, 0.1569], ["Ga", 0.0, 0.8333, 0.1569], ["Ga", 1.0, 0.3333, 0.1569], ["N", 0.0, 0.5, 0.1698], ["N", 0.1667, 0.8333, 0.1698], ["N", 0.0, 0.0, 0.1698], ["N", 0.1667, 0.3333, 0.1698], ["N", 0.3333, 0.6667, 0.1698], ["N", 0.3333, 0.1667, 0.1698], ["N", 0.5, 0.5, 0.1698], ["N", 0.6667, 0.8333, 0.1698], ["N", 0.5, 0.0, 0.1698], ["N", 0.6667, 0.3333, 0.1698], ["N", 0.8333, 0.6667, 0.1698], ["N", 0.8333, 0.1667, 0.1698], ["Ga", 0.0, 0.5, 0.2092], ["Ga", 0.1667, 0.8333, 0.2092], ["Ga", 0.0, 0.0, 0.2092], ["Ga", 0.1667, 0.3333, 0.2092], ["Ga", 0.3333, 0.6667, 0.2092], ["Ga", 0.3333, 0.1667, 0.2092], ["Ga", 0.5, 0.5, 0.2092], ["Ga", 0.6667, 0.8333, 0.2092], ["Ga", 0.5, 0.0, 0.2092], ["Ga", 0.6667, 0.3333, 0.2092], ["Ga", 0.8333, 0.6667, 0.2092], ["Ga", 0.8333, 0.1667, 0.2092], ["N", 0.1667, 0.6667, 0.2221], ["N", 0.3333, 1.0, 0.2221], ["N", 0.1667, 0.1667, 0.2221], ["N", 0.3333, 0.5, 0.2221], ["N", 0.5, 0.8333, 0.2221], ["N", 0.5, 0.3333, 0.2221], ["N", 0.6667, 0.6667, 0.2221], ["N", 0.8333, 1.0, 0.2221], ["N", 0.6667, 0.1667, 0.2221], ["N", 0.8333, 0.5, 0.2221], ["N", 0.0, 0.8333, 0.2221], ["N", 1.0, 0.3333, 0.2221], ["H", 0.3333, 1.0, 0.2426], ["H", 0.1667, 0.1667, 0.2426], ["H", 0.3333, 0.5, 0.2426], ["H", 0.5, 0.8333, 0.2426], ["H", 0.6667, 0.6667, 0.2426], ["H", 0.6667, 0.1667, 0.2426], ["H", 0.8333, 0.5, 0.2426], ["H", 0.0, 0.8333, 0.2426], ["H", 1.0, 0.3333, 0.2426], ["Sr", 0.3532, 0.0263, 0.9295], ["Sr", 0.4526, 0.8836, 0.8633], ["O", 0.1503, 0.1427, 0.6784], ["O", 0.4764, 0.7927, 0.6431], ["Sr", 0.053, 0.647, 0.8784], ["O", 0.6677, 0.7978, 0.6023], ["O", 0.5853, 0.6475, 0.7641], ["O", 0.1536, 0.9316, 0.8924], ["Sr", 0.7592, 0.1045, 0.8096], ["Sr", 0.0236, 0.2758, 0.7644], ["Sr", 0.0361, 0.2447, 0.8664], ["O", 0.4189, 0.0814, 0.7746], ["Sr", 0.9106, 0.1223, 0.7007], ["Hf", 0.1548, 0.4848, 0.8178], ["Hf", 0.248, 0.3682, 0.6902], ["O", 0.2665, 0.4386, 0.7866], ["O", 0.3311, 0.5748, 0.6949], ["O", 0.768, 0.7902, 0.912], ["Sr", 0.6492, 0.2099, 0.7466], ["O", 0.9458, 0.6435, 0.716], ["O", 0.8637, 0.626, 0.7754], ["O", 0.431, 0.598, 0.9301], ["O", 0.131, 0.6649, 0.6504], ["O", 0.6917, 0.2946, 0.7922], ["Hf", 0.3466, 0.1417, 0.6804], ["O", 0.8686, 0.2212, 0.9036], ["O", 0.0397, 0.2554, 0.8142], ["O", 0.23, 0.3923, 0.9656], ["Sr", 0.9917, 0.8747, 0.9358], ["O", 0.5282, 0.4915, 0.9673], ["Sr", 0.0177, 0.2725, 0.9416], ["O", 0.4428, 0.1397, 0.714], ["Sr", 0.3216, 0.9034, 0.6369], ["Sr", 0.6959, 0.2581, 0.6302], ["O", 0.4238, 0.3627, 0.6832], ["O", 0.2272, 0.9316, 0.6821], ["O", 0.5327, 0.0048, 0.6046], ["O", 0.2228, 0.3182, 0.9087], ["O", 0.5596, 0.0875, 0.8993], ["Sr", 0.3454, 0.2251, 0.75], ["O", 0.029, 0.4931, 0.7884], ["Sr", 0.679, 0.4863, 0.6973], ["Hf", 0.3637, 0.3773, 0.9391], ["Hf", 0.6451, 0.5165, 0.7778], ["O", 0.1894, 0.7065, 0.7514], ["O", 0.0038, 0.0105, 0.8471], ["O", 0.0953, 0.3536, 0.6651], ["Sr", 0.3358, 0.8898, 0.7209], ["O", 0.3151, 0.1499, 0.8336], ["O", 0.6508, 0.8083, 0.9636], ["Sr", 0.2797, 0.8471, 0.7962], ["Sr", 0.3438, 0.5525, 0.8841], ["O", 0.7844, 0.0885, 0.7519], ["O", 0.9852, 0.468, 0.6021], ["Hf", 0.9822, 0.5749, 0.7515], ["O", 0.4663, 0.1506, 0.6512], ["O", 0.7638, 0.0138, 0.659], ["O", 0.7943, 0.2079, 0.964], ["O", 0.6886, 0.5766, 0.8193], ["Sr", 0.5175, 0.6631, 0.8154], ["Sr", 0.3431, 0.587, 0.7458], ["Hf", 0.505, 0.1868, 0.8111], ["Sr", 0.8502, 0.4819, 0.8208], ["O", 0.2684, 0.7153, 0.8971], ["O", 0.6427, 0.3852, 0.6004], ["O", 0.1421, 0.1176, 0.7825], ["O", 0.8353, 0.4916, 0.6521], ["O", 0.8688, 0.6856, 0.6029], ["O", 0.2087, 0.3677, 0.6025], ["Sr", 0.6103, 0.4639, 0.8693], ["Sr", 0.95, 0.8815, 0.7999], ["O", 0.985, 0.0499, 0.9615], ["O", 0.4934, 0.0064, 0.8211], ["O", 0.8242, 0.1229, 0.6049], ["O", 0.1547, 0.0554, 0.5941], ["O", 0.6337, 0.2805, 0.8464], ["Sr", 0.0214, 0.5135, 0.6869], ["Sr", 0.7854, 0.4257, 0.9398], ["O", 0.1591, 0.7721, 0.6018], ["O", 0.5493, 0.7279, 0.8611], ["O", 0.1835, 0.316, 0.7271], ["O", 0.1691, 0.8413, 0.9587], ["Hf", 0.1616, 0.9875, 0.8547], ["O", 0.3468, 0.2005, 0.9588], ["Sr", 0.2546, 0.5569, 0.6333], ["O", 0.104, 0.8196, 0.8331], ["Hf", 0.9816, 0.6143, 0.6232], ["O", 0.5541, 0.454, 0.9168], ["O", 0.0305, 0.4622, 0.8492], ["O", 0.5214, 0.8366, 0.7337], ["Hf", 0.2448, 0.2704, 0.8096], ["O", 0.2741, 0.4082, 0.8414], ["Hf", 0.6337, 0.654, 0.9391], ["Sr", 0.9655, 0.834, 0.6903], ["Sr", 0.7777, 0.8873, 0.8699], ["O", 0.9232, 0.3918, 0.7329], ["Hf", 0.6991, 0.8797, 0.752], ["O", 0.7588, 0.0925, 0.8566], ["O", 0.6119, 0.4107, 0.7438], ["O", 0.4744, 0.9559, 0.9609], ["O", 0.7405, 0.8902, 0.7927], ["Hf", 0.7252, 0.2266, 0.8792], ["Sr", 0.2673, 0.6824, 0.945], ["Sr", 0.5817, 0.7743, 0.6861], ["O", 0.8119, 0.6536, 0.9588], ["Hf", 0.6519, 0.9375, 0.6248], ["O", 0.4524, 0.3449, 0.7944], ["Sr", 0.0501, 0.1699, 0.6299], ["Sr", 0.681, 0.0068, 0.9362], ["O", 0.3074, 0.6823, 0.822], ["Sr", 0.6601, 0.5843, 0.628], ["O", 0.0204, 0.5048, 0.9585], ["O", 0.7237, 0.6837, 0.6716], ["O", 0.8189, 0.8924, 0.721], ["O", 0.8016, 0.4408, 0.8897]]}, "structure_after_r2scan": {"lattice_angstrom": [[9.567, 5.524, 0.0], [-9.567, 5.524, 0.0], [0.0, 0.0, 49.661]], "sites_fractional": [["Ga", 0.994, 0.4895, 0.5649], ["Ga", 0.164, 0.8274, 0.5669], ["Ga", 0.0195, 0.006, 0.5656], ["Ga", 0.1705, 0.3387, 0.5676], ["Ga", 0.3346, 0.6703, 0.5579], ["Ga", 0.3044, 0.1498, 0.5669], ["Ga", 0.4996, 0.492, 0.559], ["Ga", 0.6726, 0.8279, 0.5661], ["Ga", 0.5058, 0.0057, 0.5675], ["Ga", 0.6605, 0.3392, 0.5663], ["Ga", 0.8412, 0.6674, 0.5663], ["Ga", 0.8347, 0.1613, 0.5681], ["N", 0.163, 0.6594, 0.5513], ["N", 0.3335, 0.9968, 0.5542], ["N", 0.1655, 0.1784, 0.5496], ["N", 0.3376, 0.5038, 0.5516], ["N", 0.5063, 0.8371, 0.553], ["N", 0.4836, 0.3182, 0.552], ["N", 0.6689, 0.6606, 0.5525], ["N", 0.8395, 0.9953, 0.5538], ["N", 0.6707, 0.1719, 0.554], ["N", 0.8324, 0.4994, 0.5518], ["N", 0.0036, 0.8334, 0.5519], ["N", 0.9994, 0.3271, 0.5529], ["Ga", 0.1636, 0.6658, 0.5121], ["Ga", 0.3335, 0.9999, 0.5141], ["Ga", 0.1668, 0.1683, 0.512], ["Ga", 0.3317, 0.4979, 0.5116], ["Ga", 0.5031, 0.8366, 0.5126], ["Ga", 0.4975, 0.3286, 0.5125], ["Ga", 0.6691, 0.6675, 0.5125], ["Ga", 0.8361, 0.0009, 0.514], ["Ga", 0.6684, 0.1682, 0.5142], ["Ga", 0.8331, 0.5001, 0.5131], ["Ga", 0.0005, 0.8338, 0.5131], ["Ga", 0.9997, 0.3314, 0.5137], ["N", 0.0, 0.5, 0.4998], ["N", 0.1667, 0.8333, 0.4998], ["N", 0.0, 0.0, 0.4998], ["N", 0.1667, 0.3333, 0.4998], ["N", 0.3333, 0.6667, 0.4998], ["N", 0.3333, 0.1667, 0.4998], ["N", 0.5, 0.5, 0.4998], ["N", 0.6667, 0.8333, 0.4998], ["N", 0.5, 0.0, 0.4998], ["N", 0.6667, 0.3333, 0.4998], ["N", 0.8333, 0.6667, 0.4998], ["N", 0.8333, 0.1667, 0.4998], ["Ga", 0.0, 0.5, 0.4604], ["Ga", 0.1667, 0.8333, 0.4604], ["Ga", 0.0, 0.0, 0.4604], ["Ga", 0.1667, 0.3333, 0.4604], ["Ga", 0.3333, 0.6667, 0.4604], ["Ga", 0.3333, 0.1667, 0.4604], ["Ga", 0.5, 0.5, 0.4604], ["Ga", 0.6667, 0.8333, 0.4604], ["Ga", 0.5, 0.0, 0.4604], ["Ga", 0.6667, 0.3333, 0.4604], ["Ga", 0.8333, 0.6667, 0.4604], ["Ga", 0.8333, 0.1667, 0.4604], ["N", 0.1667, 0.6667, 0.4475], ["N", 0.3333, 1.0, 0.4475], ["N", 0.1667, 0.1667, 0.4475], ["N", 0.3333, 0.5, 0.4475], ["N", 0.5, 0.8333, 0.4475], ["N", 0.5, 0.3333, 0.4475], ["N", 0.6667, 0.6667, 0.4475], ["N", 0.8333, 1.0, 0.4475], ["N", 0.6667, 0.1667, 0.4475], ["N", 0.8333, 0.5, 0.4475], ["N", 0.0, 0.8333, 0.4475], ["N", 1.0, 0.3333, 0.4475], ["Ga", 0.1667, 0.6667, 0.4081], ["Ga", 0.3333, 1.0, 0.4081], ["Ga", 0.1667, 0.1667, 0.4081], ["Ga", 0.3333, 0.5, 0.4081], ["Ga", 0.5, 0.8333, 0.4081], ["Ga", 0.5, 0.3333, 0.4081], ["Ga", 0.6667, 0.6667, 0.4081], ["Ga", 0.8333, 1.0, 0.4081], ["Ga", 0.6667, 0.1667, 0.4081], ["Ga", 0.8333, 0.5, 0.4081], ["Ga", 0.0, 0.8333, 0.4081], ["Ga", 1.0, 0.3333, 0.4081], ["N", 0.0, 0.5, 0.3952], ["N", 0.1667, 0.8333, 0.3952], ["N", 0.0, 0.0, 0.3952], ["N", 0.1667, 0.3333, 0.3952], ["N", 0.3333, 0.6667, 0.3952], ["N", 0.3333, 0.1667, 0.3952], ["N", 0.5, 0.5, 0.3952], ["N", 0.6667, 0.8333, 0.3952], ["N", 0.5, 0.0, 0.3952], ["N", 0.6667, 0.3333, 0.3952], ["N", 0.8333, 0.6667, 0.3952], ["N", 0.8333, 0.1667, 0.3952], ["Ga", 0.0, 0.5, 0.3558], ["Ga", 0.1667, 0.8333, 0.3558], ["Ga", 0.0, 0.0, 0.3558], ["Ga", 0.1667, 0.3333, 0.3558], ["Ga", 0.3333, 0.6667, 0.3558], ["Ga", 0.3333, 0.1667, 0.3558], ["Ga", 0.5, 0.5, 0.3558], ["Ga", 0.6667, 0.8333, 0.3558], ["Ga", 0.5, 0.0, 0.3558], ["Ga", 0.6667, 0.3333, 0.3558], ["Ga", 0.8333, 0.6667, 0.3558], ["Ga", 0.8333, 0.1667, 0.3558], ["N", 0.1667, 0.6667, 0.3429], ["N", 0.3333, 1.0, 0.3429], ["N", 0.1667, 0.1667, 0.3429], ["N", 0.3333, 0.5, 0.3429], ["N", 0.5, 0.8333, 0.3429], ["N", 0.5, 0.3333, 0.3429], ["N", 0.6667, 0.6667, 0.3429], ["N", 0.8333, 1.0, 0.3429], ["N", 0.6667, 0.1667, 0.3429], ["N", 0.8333, 0.5, 0.3429], ["N", 0.0, 0.8333, 0.3429], ["N", 1.0, 0.3333, 0.3429], ["H", 0.3333, 1.0, 0.3224], ["H", 0.1667, 0.1667, 0.3224], ["H", 0.3333, 0.5, 0.3224], ["H", 0.5, 0.8333, 0.3224], ["H", 0.6667, 0.6667, 0.3224], ["H", 0.6667, 0.1667, 0.3224], ["H", 0.8333, 0.5, 0.3224], ["H", 0.0, 0.8333, 0.3224], ["H", 1.0, 0.3333, 0.3224], ["Ga", 0.004, 0.4984, 0.9958], ["Ga", 0.1651, 0.8397, 0.9957], ["Ga", 0.9967, 0.012, 0.9968], ["Ga", 0.1747, 0.3398, 0.0004], ["Ga", 0.3355, 0.668, 0.0093], ["Ga", 0.332, 0.1705, 0.9966], ["Ga", 0.5053, 0.5034, 0.0028], ["Ga", 0.6682, 0.8331, 0.9991], ["Ga", 0.4915, 0.9948, 0.9975], ["Ga", 0.6633, 0.3304, 0.0077], ["Ga", 0.8307, 0.668, 0.997], ["Ga", 0.8264, 0.172, 0.9989], ["N", 0.166, 0.6697, 0.0115], ["N", 0.33, 0.0029, 0.0113], ["N", 0.1686, 0.1699, 0.0122], ["N", 0.3389, 0.5033, 0.0154], ["N", 0.5029, 0.8362, 0.0134], ["N", 0.4963, 0.3304, 0.0142], ["N", 0.6718, 0.6709, 0.0139], ["N", 0.8288, 0.0051, 0.0122], ["N", 0.6564, 0.1602, 0.014], ["N", 0.8356, 0.5004, 0.0111], ["N", 0.9974, 0.8378, 0.0102], ["N", 0.0023, 0.3351, 0.012], ["Ga", 0.1633, 0.6676, 0.052], ["Ga", 0.3326, 0.0008, 0.0507], ["Ga", 0.1667, 0.1659, 0.0513], ["Ga", 0.3335, 0.4981, 0.0541], ["Ga", 0.5038, 0.8368, 0.0529], ["Ga", 0.4969, 0.3314, 0.0532], ["Ga", 0.6687, 0.6684, 0.0523], ["Ga", 0.8337, 0.001, 0.0513], ["Ga", 0.6654, 0.1634, 0.0529], ["Ga", 0.836, 0.5029, 0.0518], ["Ga", 0.9998, 0.835, 0.0502], ["Ga", 0.0002, 0.3334, 0.0513], ["N", 0.0, 0.5, 0.0652], ["N", 0.1667, 0.8333, 0.0652], ["N", 0.0, 0.0, 0.0652], ["N", 0.1667, 0.3333, 0.0652], ["N", 0.3333, 0.6667, 0.0652], ["N", 0.3333, 0.1667, 0.0652], ["N", 0.5, 0.5, 0.0652], ["N", 0.6667, 0.8333, 0.0652], ["N", 0.5, 0.0, 0.0652], ["N", 0.6667, 0.3333, 0.0652], ["N", 0.8333, 0.6667, 0.0652], ["N", 0.8333, 0.1667, 0.0652], ["Ga", 0.0, 0.5, 0.1046], ["Ga", 0.1667, 0.8333, 0.1046], ["Ga", 0.0, 0.0, 0.1046], ["Ga", 0.1667, 0.3333, 0.1046], ["Ga", 0.3333, 0.6667, 0.1046], ["Ga", 0.3333, 0.1667, 0.1046], ["Ga", 0.5, 0.5, 0.1046], ["Ga", 0.6667, 0.8333, 0.1046], ["Ga", 0.5, 0.0, 0.1046], ["Ga", 0.6667, 0.3333, 0.1046], ["Ga", 0.8333, 0.6667, 0.1046], ["Ga", 0.8333, 0.1667, 0.1046], ["N", 0.1667, 0.6667, 0.1175], ["N", 0.3333, 1.0, 0.1175], ["N", 0.1667, 0.1667, 0.1175], ["N", 0.3333, 0.5, 0.1175], ["N", 0.5, 0.8333, 0.1175], ["N", 0.5, 0.3333, 0.1175], ["N", 0.6667, 0.6667, 0.1175], ["N", 0.8333, 1.0, 0.1175], ["N", 0.6667, 0.1667, 0.1175], ["N", 0.8333, 0.5, 0.1175], ["N", 0.0, 0.8333, 0.1175], ["N", 1.0, 0.3333, 0.1175], ["Ga", 0.1667, 0.6667, 0.1569], ["Ga", 0.3333, 1.0, 0.1569], ["Ga", 0.1667, 0.1667, 0.1569], ["Ga", 0.3333, 0.5, 0.1569], ["Ga", 0.5, 0.8333, 0.1569], ["Ga", 0.5, 0.3333, 0.1569], ["Ga", 0.6667, 0.6667, 0.1569], ["Ga", 0.8333, 1.0, 0.1569], ["Ga", 0.6667, 0.1667, 0.1569], ["Ga", 0.8333, 0.5, 0.1569], ["Ga", 0.0, 0.8333, 0.1569], ["Ga", 1.0, 0.3333, 0.1569], ["N", 0.0, 0.5, 0.1698], ["N", 0.1667, 0.8333, 0.1698], ["N", 0.0, 0.0, 0.1698], ["N", 0.1667, 0.3333, 0.1698], ["N", 0.3333, 0.6667, 0.1698], ["N", 0.3333, 0.1667, 0.1698], ["N", 0.5, 0.5, 0.1698], ["N", 0.6667, 0.8333, 0.1698], ["N", 0.5, 0.0, 0.1698], ["N", 0.6667, 0.3333, 0.1698], ["N", 0.8333, 0.6667, 0.1698], ["N", 0.8333, 0.1667, 0.1698], ["Ga", 0.0, 0.5, 0.2092], ["Ga", 0.1667, 0.8333, 0.2092], ["Ga", 0.0, 0.0, 0.2092], ["Ga", 0.1667, 0.3333, 0.2092], ["Ga", 0.3333, 0.6667, 0.2092], ["Ga", 0.3333, 0.1667, 0.2092], ["Ga", 0.5, 0.5, 0.2092], ["Ga", 0.6667, 0.8333, 0.2092], ["Ga", 0.5, 0.0, 0.2092], ["Ga", 0.6667, 0.3333, 0.2092], ["Ga", 0.8333, 0.6667, 0.2092], ["Ga", 0.8333, 0.1667, 0.2092], ["N", 0.1667, 0.6667, 0.2221], ["N", 0.3333, 1.0, 0.2221], ["N", 0.1667, 0.1667, 0.2221], ["N", 0.3333, 0.5, 0.2221], ["N", 0.5, 0.8333, 0.2221], ["N", 0.5, 0.3333, 0.2221], ["N", 0.6667, 0.6667, 0.2221], ["N", 0.8333, 1.0, 0.2221], ["N", 0.6667, 0.1667, 0.2221], ["N", 0.8333, 0.5, 0.2221], ["N", 0.0, 0.8333, 0.2221], ["N", 1.0, 0.3333, 0.2221], ["H", 0.3333, 1.0, 0.2426], ["H", 0.1667, 0.1667, 0.2426], ["H", 0.3333, 0.5, 0.2426], ["H", 0.5, 0.8333, 0.2426], ["H", 0.6667, 0.6667, 0.2426], ["H", 0.6667, 0.1667, 0.2426], ["H", 0.8333, 0.5, 0.2426], ["H", 0.0, 0.8333, 0.2426], ["H", 1.0, 0.3333, 0.2426], ["Sr", 0.3502, 0.0248, 0.9292], ["Sr", 0.4305, 0.8737, 0.8626], ["O", 0.1486, 0.1445, 0.6794], ["O", 0.478, 0.8011, 0.644], ["Sr", 0.0507, 0.6493, 0.8793], ["O", 0.6637, 0.7974, 0.6027], ["O", 0.5888, 0.6492, 0.7636], ["O", 0.1583, 0.9305, 0.8927], ["Sr", 0.7509, 0.1062, 0.8082], ["Sr", 0.0223, 0.2744, 0.7651], ["Sr", 0.0304, 0.2513, 0.8651], ["O", 0.4181, 0.0927, 0.7776], ["Sr", 0.9042, 0.1306, 0.7014], ["Hf", 0.1585, 0.4941, 0.8175], ["Hf", 0.245, 0.3642, 0.691], ["O", 0.2672, 0.4449, 0.7868], ["O", 0.332, 0.5748, 0.6925], ["O", 0.7669, 0.7516, 0.9088], ["Sr", 0.6307, 0.1982, 0.7482], ["O", 0.9445, 0.6437, 0.7157], ["O", 0.8616, 0.6207, 0.7747], ["O", 0.4338, 0.5969, 0.9306], ["O", 0.1342, 0.6603, 0.6498], ["O", 0.6858, 0.3006, 0.7935], ["Hf", 0.3418, 0.1375, 0.6811], ["O", 0.8513, 0.1908, 0.9041], ["O", 0.0408, 0.2627, 0.8149], ["O", 0.2277, 0.3924, 0.9657], ["Sr", 0.9902, 0.8686, 0.9353], ["O", 0.5284, 0.4892, 0.9677], ["Sr", 0.0151, 0.2686, 0.9408], ["O", 0.4194, 0.1178, 0.7155], ["Sr", 0.3201, 0.9067, 0.6361], ["Sr", 0.6947, 0.2607, 0.6297], ["O", 0.4214, 0.3578, 0.6849], ["O", 0.2161, 0.9283, 0.6793], ["O", 0.532, 0.0076, 0.6044], ["O", 0.2208, 0.3195, 0.9095], ["O", 0.5531, 0.0774, 0.8988], ["Sr", 0.3384, 0.2224, 0.751], ["O", 0.0281, 0.4942, 0.7879], ["Sr", 0.6765, 0.4882, 0.6987], ["Hf", 0.3621, 0.3749, 0.9393], ["Hf", 0.6438, 0.5144, 0.7778], ["O", 0.1882, 0.7051, 0.7505], ["O", 0.9878, 0.002, 0.8509], ["O", 0.088, 0.3497, 0.6668], ["Sr", 0.3196, 0.865, 0.7158], ["O", 0.3042, 0.1525, 0.8349], ["O", 0.6602, 0.8119, 0.9626], ["Sr", 0.2794, 0.8581, 0.7955], ["Sr", 0.3464, 0.5522, 0.8844], ["O", 0.7783, 0.0888, 0.7528], ["O", 0.9698, 0.4614, 0.6014], ["Hf", 0.9819, 0.5719, 0.751], ["O", 0.4714, 0.1494, 0.6533], ["O", 0.7643, 0.0193, 0.6587], ["O", 0.7936, 0.2092, 0.9647], ["O", 0.7061, 0.599, 0.8186], ["Sr", 0.519, 0.6656, 0.8161], ["Sr", 0.3424, 0.5861, 0.7461], ["Hf", 0.5015, 0.1968, 0.8138], ["Sr", 0.8525, 0.4852, 0.8204], ["O", 0.2628, 0.7065, 0.8982], ["O", 0.6315, 0.3829, 0.5999], ["O", 0.1392, 0.1239, 0.7833], ["O", 0.8336, 0.496, 0.651], ["O", 0.8686, 0.6851, 0.6028], ["O", 0.2091, 0.3736, 0.6032], ["Sr", 0.6431, 0.4996, 0.8729], ["Sr", 0.9166, 0.8503, 0.8042], ["O", 0.9869, 0.0468, 0.9613], ["O", 0.4895, 0.0168, 0.8235], ["O", 0.823, 0.1238, 0.6046], ["O", 0.1553, 0.0582, 0.5944], ["O", 0.6312, 0.2962, 0.849], ["Sr", 0.01, 0.5086, 0.686], ["Sr", 0.7842, 0.4239, 0.9411], ["O", 0.1577, 0.7724, 0.6012], ["O", 0.551, 0.7402, 0.8622], ["O", 0.1884, 0.3237, 0.7283], ["O", 0.1667, 0.8392, 0.9591], ["Hf", 0.153, 0.9879, 0.8556], ["O", 0.3451, 0.1987, 0.9595], ["Sr", 0.2697, 0.5608, 0.6382], ["O", 0.0995, 0.8202, 0.8345], ["Hf", 0.9849, 0.6149, 0.6227], ["O", 0.5519, 0.4455, 0.918], ["O", 0.0362, 0.4747, 0.8492], ["O", 0.5173, 0.8372, 0.7337], ["Hf", 0.2426, 0.2759, 0.8101], ["O", 0.274, 0.4181, 0.8415], ["Hf", 0.6349, 0.6481, 0.9393], ["Sr", 0.9595, 0.837, 0.6909], ["Sr", 0.7704, 0.9135, 0.8753], ["O", 0.9254, 0.3901, 0.7318], ["Hf", 0.6941, 0.88, 0.7522], ["O", 0.7683, 0.1181, 0.8544], ["O", 0.6037, 0.4041, 0.7442], ["O", 0.4704, 0.9564, 0.9618], ["O", 0.7273, 0.8888, 0.7931], ["Hf", 0.7178, 0.2251, 0.8795], ["Sr", 0.265, 0.6772, 0.9454], ["Sr", 0.586, 0.7814, 0.6866], ["O", 0.8128, 0.6525, 0.9599], ["Hf", 0.6514, 0.9408, 0.6249], ["O", 0.4545, 0.3555, 0.7963], ["Sr", 0.0469, 0.173, 0.6309], ["Sr", 0.6731, 0.01, 0.937], ["O", 0.3103, 0.6924, 0.8212], ["Sr", 0.6634, 0.5834, 0.629], ["O", 0.0194, 0.5029, 0.9593], ["O", 0.7209, 0.6844, 0.6724], ["O", 0.8125, 0.897, 0.7205], ["O", 0.8105, 0.4362, 0.8927]]}, "definitions": "The barrier for holes is the channel's valence edge less the insulator's, and that for electrons is the insulator's conduction edge less the channel's. By our own rule, the glass's valence edge passes over one filled level for every 20 anions, which in oxides usually puts it 0.2 to 0.7 eV under the highest, and with nitrogen can put it further. Its conduction edge passes over up to as many empty levels that are spread over fewer than ten atoms.", "run_times": ["r²SCAN and HSE06 on the channel's crystal (4 atoms): 11 s on 16 vCPUs (Intel Xeon).", "melt, quench and vibrations of the glass with PET-MAD, 6 runs (99 atoms): 1,727 to 2,499 s each on 4 vCPUs (AMD EPYC).", "r²SCAN relaxation of the glass in the DFT code, 6 runs (99 atoms): 224 to 1,028 s each on 16 vCPUs (AMD EPYC, Intel Xeon).", "levels of the glass in the DFT code, once with HSE06 and twice with dielectric-dependent PBE0, 6 runs (99 atoms): 492 to 1,170 s each on 16 vCPUs (AMD EPYC, Intel Xeon).", "melt and quench of the insulator on the channel with PET-MAD, 10 runs (283 atoms): 1,116 to 3,912 s each on 16 vCPUs (AMD EPYC).", "r²SCAN relaxation of the stack in the DFT code, 10 runs (373 atoms): 439 to 1,441 s each on 16 vCPUs (Intel Xeon)."]}